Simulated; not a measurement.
{"formula": "La2PS", "space_group": "P4/mmm", "property": "plasma frequency and Fermi velocity", "method": {"name": "r²SCAN+rVV10", "program": "The DFT code and BoltzTraP2 26.3.1", "known_error": "In our tests on 28 metals, its plasma frequencies missed the measured ones by 13% in the median and were mostly too high, most of all in the magnets Fe and FeSn, at 1.7 and 2.6 times the measured."}, "notes": ["BoltzTraP2 interpolated the bands from 189 irreducible k-points. The sums over the Fermi surface are at 300 K, without spin–orbit coupling. The plasma frequency is Drude's, unscreened. All electrons are taken to have one mean free path λ, which isn't calculated. Correlations that make electrons heavier are left out."], "structure": {"cell": {"a": 4.214, "c": 5.945}, "sites": [["La", "1a", 0, 0, 0], ["La", "1d", 0.5, 0.5, 0.5], ["P", "1b", 0, 0, 0.5], ["S", "1c", 0.5, 0.5, 0]], "relaxed_in": "r²SCAN+rVV10", "starting_structure": "a calculated one from the Alexandria database"}, "values": {"plasma_frequency_eV": 4.23, "rms_fermi_velocity_1e5_m_per_s": 7.27, "resistivity_times_mean_free_path_1e-16_ohm_m2": 20.1, "lowest_plasma_frequency_eV": 4.17, "highest_plasma_frequency_eV": 4.37, "resistivity_times_mean_free_path_along_best_axis_1e-16_ohm_m2": 19.5, "resistivity_times_mean_free_path_along_worst_axis_1e-16_ohm_m2": 20.5}, "ground_state": {"method": "r²SCAN+rVV10", "program": "dft", "energy_above_hull_meV_per_atom": 1, "magnetic_order": "none"}, "notes_on_the_results": {"notes": ["The plasma frequency is 4.17 eV in the ab plane and 4.37 along c, with a root mean square of 4.23. On their own k-mesh, these sums have 0.34 states per eV and atom at the Fermi level.", "The resistivity times λ is 20.5 × 10⁻¹⁶ Ω m² in the ab plane and 19.5 along c, with a harmonic mean of 20.1."]}, "run_times": {"this_property": ["r²SCAN+rVV10 single point with band energies, 3 runs (4 atoms, 400 k-points): from 9 s (bands at 189 k-points) to 12 s (bands at 320 k-points) on 4 vCPUs (AMD EPYC), summing to 31 s.", "BoltzTraP2, band interpolation and Boltzmann transport, 2 runs (4 atoms, 2 bands): 4 s (189 irreducible k-points) and 5 s (84 irreducible k-points) on 4 vCPUs (AMD EPYC).", "Together these used 2.7 vCPU-minutes."]}}